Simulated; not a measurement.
{"formula": "Y3Te2Se2", "space_group": "C2/m", "property": "relaxed structure and formation energy", "method": {"name": "r²SCAN+rVV10", "program": "dft"}, "notes": ["A learned potential took the relaxation's first steps, and DFT finished it. No distortion of lower symmetry was looked for, except any that an order of spins or orbitals brings, so the crystal may be unstable against one.", "The values with spin–orbit coupling rest on a further run, with no atom moved. All the others leave it out.", "The hull is built from a list of measured and predicted phases of these elements, in the same method. Most of those were relaxed by a learned potential and then loosely by DFT, which in a few left the potential's cell as it was.", "In our tests the cohesive energies of 22 transition metals missed by 0.4 eV per atom on average, and a compound carries its elements' errors in proportion.", "The states at the Fermi level are averaged over about 0.1 eV.", "A label such as Y1 counts that element's sites, in the structure's order.", "The formation energy is relative to hcp Y (ferromagnetic in r²SCAN+rVV10, unlike the real metal; the moments lower that metal by about 40 meV per Y atom), trigonal Te and trigonal Se.", "Our list of phases has no other structure of this formula, so none was compared."], "values": {"formation_energy_eV_per_atom": -1.929, "energy_above_hull_meV_per_atom": 6, "cohesive_energy_eV_per_atom": 5.28, "band_gap_eV": 0.0, "states_at_fermi_level_per_eV_per_atom": 0.28, "unenhanced_sommerfeld_coefficient_mJ_per_K2_per_mol_of_atoms": 0.65, "density_g_per_cm3": 5.51, "volume_Å3_per_atom": 29.25, "magnetic_order": "none", "formation_energy_with_spin_orbit_eV_per_atom": -1.924, "band_gap_with_spin_orbit_eV": 0.0, "states_at_fermi_level_with_spin_orbit_per_eV_per_atom": 0.28, "dimensions_of_bonding": 3, "is_polar": false, "nearest_neighbours_Å": {"Y–Se": 2.89, "Y–Te": 3.01}, "neighbours": {"Y1": "4 Se at 2.89 Å and 2 Te at 3.01 Å [YSe₄Te₂ octahedron]", "Y2": "3 Se (2 at 2.89 and 1 at 2.91 Å) and 3 Te (1 at 3.03 and 2 at 3.05 Å) [YSe₃Te₃ octahedron, angles 85 to 92°]", "Te": "4 Y (1 at 3.01, 1 at 3.03 and 2 at 3.05 Å)", "Se": "5 Y (4 at 2.89 and 1 at 2.91 Å)"}, "lowest_mixture_of_other_formulas": [{"formula": "Y5Se6", "space_group": "C2/m", "share_of_atoms": 0.524, "formation_energy_eV_per_atom": -2.163, "structure_is_from": "Alexandria"}, {"formula": "Y2Te3", "space_group": "Fddd", "share_of_atoms": 0.476, "formation_energy_eV_per_atom": -1.685, "structure_is_from": "the Materials Project"}], "energy_above_that_mixture_meV_per_atom": 6}, "structure": {"cell": {"a": 13.653, "b": 4.125, "c": 7.355, "beta": 98.69}, "sites": [["Y", "2a", 0, 0, 0], ["Y", "4i", 0.2459, 0, 0.7544], ["Te", "4i", 0.1172, 0, 0.3807], ["Se", "4i", 0.3725, 0, 0.1104]], "relaxed_in": "r²SCAN+rVV10", "before_relaxation": {"source": "a calculated one from the Alexandria database", "space_group": "C2/m", "cell": {"a": 13.746, "b": 4.151, "c": 7.396, "beta": 98.81}, "sites": [["Y", "2a", 0, 0, 0], ["Y", "4i", 0.2469, 0, 0.7556], ["Te", "4i", 0.1173, 0, 0.3813], ["Se", "4i", 0.3729, 0, 0.1118]]}}, "notes_on_the_results": {"notes": ["Through its 2 Te and 4 Se, Y1 shares edges with 8 Y, and corners with 6 Y (Y–Se/Te–Y 176 to 177°). Through its 3 Te and 3 Se, Y2 shares edges with 9 Y, and corners with 3 Y (Y–Se/Te–Y 176 to 177°).", "The relaxed crystal is itself among the listed phases, one from Alexandria.", "No lower state came from starting with parallel spins."], "on_the_method": {"known_error": "On compounds with a large volume per atom in our tests, it missed measured formation enthalpies by 0.06 eV per atom and volumes by 1.7% on average. Its competing phases and elements may have used any of our builds. Put on one zero, their energies agreed within 0.13 meV per atom in nine of ten, but about one magnetic run in fifty ended in another state."}}, "run_times": {"relaxation_and_ground_state": ["The learned potential PET-MAD, first guess at the structure, which DFT may not use (7 atoms): 16 s on 4 vCPUs (AMD EPYC).", "r²SCAN+rVV10 single point, 2 runs (7 atoms): 9 s (160 k-points, light settings) and 11 s (48 k-points, spin-polarised) on 4 vCPUs (AMD EPYC).", "r²SCAN+rVV10 single point, 3 runs (7 atoms): from 7 s (160 k-points, spin-polarised, light settings) to 9 s (432 k-points) on 16 vCPUs (AMD EPYC), summing to 24 s.", "r²SCAN+rVV10 relaxation (7 atoms, 200 k-points, 5 steps): 12 s on 16 vCPUs (AMD EPYC).", "r²SCAN+rVV10 single point with band energies (7 atoms, 240 k-points, bands at 282 k-points): 14 s on 16 vCPUs (AMD EPYC).", "r²SCAN+rVV10 single point with density of states (7 atoms, 96 k-points, 768-point k-mesh for the density of states): 12 s on 16 vCPUs (AMD EPYC).", "r²SCAN+rVV10+SOC single point with density of states (7 atoms, 96 k-points, 768-point k-mesh for the density of states): 26 s on 16 vCPUs (AMD EPYC).", "Together these used 26 vCPU-minutes."]}}